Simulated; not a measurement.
{"formula": "CrGeON", "space_group": "Pmc2_1", "property": "refractive index and optical absorption", "method": {"name": "r²SCAN by independent particles, moved to HSE06's gap, without excitons, local fields, phonons or spin–orbit coupling", "program": "dft", "known_error": "We have no test on magnets, and in our tests on 54 other crystals with direct gaps over 1.2 eV, it missed the refractive index measured below the gap by 3% on average."}, "notes": ["In a magnet one shift for all transitions is crude, and those within an ion's own shell, which colour many such crystals, are missing.", "The onsets share the error of HSE06's gap. In our tests on 44 magnetic insulators of 3d metals, HSE06 missed the measured gap, mostly an edge of absorption, by 0.7 eV on average, and was usually too wide.", "The remaining notes are on the crystal's structure and ground state.", "r²SCAN can choose the wrong magnetic order, or give one to a crystal that really has none."], "caution": "The crystal's structure or ground state is in some doubt; see the notes after the results.", "structure": {"cell": {"a": 3.028, "b": 7.076, "c": 5.067}, "sites": [["Cr", "2a", 0, 0.0302, 0], ["Ge", "2b", 0.5, 0.3608, 0.3675], ["O", "2b", 0.5, 0.416, 0.7098], ["N", "2a", 0, 0.2245, 0.2941]], "relaxed_in": "r²SCAN", "starting_structure": "a calculated one from the Open Quantum Materials Database"}, "values": {"refractive_index_at_long_wavelengths": 2.83, "electronic_permittivity": 8.03, "refractive_index_at_589_nm": 2.82, "refractive_index_at_589_nm_by_polarisation": {"along a": 3.37, "along b": 2.41, "along c": 2.85}, "birefringence_at_long_wavelengths": 0.98, "birefringence_at_589_nm": 0.958, "abbe_number": null, "onset_of_direct_absorption_at_1_per_μm_eV": 1.73, "onset_above_band_gap_eV": 0.38, "onset_of_direct_absorption_at_10_per_μm_eV": 1.73, "direct_absorption_at_589_nm_per_μm": 34, "efficiency_of_an_ideal_solar_cell_0.5_μm_thick_by_direct_absorption_percent": 20.7}, "ground_state": {"method": "r²SCAN", "program": "dft", "energy_above_hull_meV_per_atom": 569, "magnetic_order": "antiferromagnetic"}, "notes_on_the_results": {"notes": ["Every transition is moved up by 0.82 eV, which makes the least direct gap 1.73 eV, as in HSE06. The band gap in HSE06 is 1.35 eV, and without phonons nothing is absorbed between the two.", "The transition across r²SCAN's least direct gap is allowed: its Kane energy 2|p|²/m is 1.65 eV, as a mean over polarisations (3.2 along a, 0.00 along b and 1.8 along c). Several states lie at each end, and the Kane energy is summed over those at one end.", "Some polarisation reaches 1 per μm at 1.73 eV, and at 1.93 eV all of them do, a spread of 0.20 eV. By axis, it is first reached at 1.73 eV along a, 1.93 eV along b and 1.73 eV along c.", "Up to 9 eV, the mean ε₂, smoothed by 0.1 eV, has peaks of 12 at 1.9 eV, 3.2 at 3.8 eV and 3.9 at 6.0 eV.", "Light of 589 nm lies above the direct gap, so the index there is the real part of a complex one, which we haven't tested and which can change fast with the wavelength. The mean index doesn't rise from 656 nm to 486, where it is 3.39 and 2.67, so it has no Abbe number.", "Sunlight (AM1.5G) offers 34.6 mA/cm² above the band gap of 1.35 eV, of which a film 500 nm thick on a mirror, with no reflection at its front, absorbs 21.5 by direct transitions. With only the radiative loss of a perfect absorber with that gap, a film's efficiency would be 20.7%. With so indirect a gap a real film also absorbs with a phonon's help, as silicon does, and could be far more efficient.", "The remaining notes are on the crystal's structure and ground state.", "The crystal's relaxation moved far from the starting structure.", "Without a U, the gap in r²SCAN of a compound with moments on an open d shell can be several times too narrow."]}, "run_times": {"this_property": ["HSE06 single point with band energies (16 atoms, 36 k-points, bands at 8 k-points, spin-polarised): 50 s on 16 vCPUs (AMD EPYC).", "PBEsol+U single point, 2 runs (16 atoms, 12 k-points, spin-polarised): 9 to 10 s each on 4 vCPUs (AMD EPYC).", "PBEsol+U search for the lowest filling of the orbitals (16 atoms, 12 k-points, spin-polarised, light settings): 11 s on 4 vCPUs (AMD EPYC).", "HSE06 single point (16 atoms, 36 k-points, spin-polarised): 23 s on 16 vCPUs (AMD EPYC).", "r²SCAN single point with independent-particle optics (16 atoms, 180 k-points, 90-point k-mesh for the optics, 146 bands, k·p interpolation between the k-points, spin-polarised): 52 s on 16 vCPUs (AMD EPYC).", "r²SCAN single point with independent-particle optics (16 atoms, 180 k-points, 1 k-point for the optics, 41 empty bands, spin-polarised): 50 s on 16 vCPUs (AMD EPYC).", "Together these used 49 vCPU-minutes."]}}